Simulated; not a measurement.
{"formula": "Ag2HgSiS4", "space_group": "I-42m", "property": "point defect", "of": {"defect": "F on S's site"}, "method": {"name": "r²SCAN supercell at one k-point, searched from several starting structures in PBEsol, corrected for its size, and set against HSE06's band edges", "program": "VASP 6.6.1, with our DFT code for the band edges and the permittivity, and pydefect 0.10.1 for the correction"}, "notes": ["Charges from +1 to −1 were calculated, in a supercell of 48 atoms whose images lie 10.5 Å apart. There, at one mean-value k-point, away from Γ, VASP relaxed twelve defect structures with PBEsol, and then, with r²SCAN, the best at each charge that the defect held. A relaxation stops, often at its first step in the second functional, once it is predicted to gain under 4 meV more in the first or 8 meV in the second, and that gain is counted. One that runs out of steps may have up to 50 meV left. The size correction (after Kumagai and Oba) uses a static permittivity of 9.4 to 15.1 by axis.", "Only the nearest neighbours are listed, so longer bonds may be left out.", "The remaining notes are on the crystal's structure and ground state.", "r²SCAN puts Cu's and Ag's filled d levels too high, so such a compound's gap is typically 0.6 to 1.1 eV too narrow, and can close."], "caution": "The crystal's structure or ground state is in some doubt; see the notes after the results.", "values": {"host_band_gap_eV": 1.53, "stable_charges": [1, -1], "transition_levels": [{"charges": "+1/-1", "above_valence_band_eV": 1.12, "below_conduction_band_eV": 0.41}], "formation_energy_with_fermi_level_at_valence_band_top_eV": {"+1": -0.12, "0": 1.36, "-1": 2.11}, "formation_energy_with_fermi_level_in_mid_gap_eV": 0.64, "growth_for_these_energies": {"favours_the_defect": "most", "chemical_potentials_from_elements_at_0_K_eV": {"F": -3.88, "S": -0.48}, "in_equilibrium_with": ["elemental Hg", "solid HgS from the Materials Project", "solid Ag₄HgSi₂S₇ (structure by analogy)", "solid SiF₄ from the Materials Project", "solid Ag₈SiS₆ from the Materials Project"]}}, "structure": {"cell": {"a": 5.567, "c": 11.573}, "sites": [["Ag", "4d", 0, 0.5, 0.25], ["Hg", "2a", 0, 0, 0], ["Si", "2b", 0, 0, 0.5], ["S", "8i", 0.2155, 0.2155, 0.3873]], "relaxed_in": "r²SCAN", "starting_structure": "a calculated one, made by putting other elements into a structure from the Materials Project or the Crystallography Open Database and relaxing it with the learned potential PET-OMat"}, "ground_state": {"method": "r²SCAN", "program": "our DFT code", "energy_above_hull_meV_per_atom": 10, "magnetic_order": "none"}, "notes_on_the_results": {"notes": ["Aligned by the mean electrostatic potential, HSE06's valence-band top lies 0.49 eV below r²SCAN's, and its conduction-band bottom 0.23 eV above r²SCAN's, whose gap is 0.80 eV with the supercell's settings. These values leave out spin–orbit coupling, which hardly changes the ground state's gap. Unless it is said below, a deep level stays put while those edges move, so its depth changes by that edge's shift.", "The level (+1/−1) takes more than one electron at once (negative U), and there the charge 0 lies 0.36 eV higher.", "At a charge of +1, it has 1 Si at 1.61 Å, where S had 1 Si at 2.14 Å, 2 Ag at 2.54 Å and 1 Hg at 2.59 Å (of which 2 Ag are now 3.64 Å away and 1 Hg is now 3.40 Å away), and lies 0.7 Å off the site, and 2 Ag atoms have moved 0.7 Å away from the defect's site. At a charge of −1, it has 1 Si at 1.61 Å and 1 Hg at 2.69 Å, where S had 1 Si at 2.14 Å, 2 Ag at 2.54 Å and 1 Hg at 2.59 Å (of which 2 Ag are now 3.26 Å away), and lies 0.9 Å off the site, and one Hg atom has moved 1.6 Å off its site.", "These energies put the crystal 2 meV per atom above its competing phases of other formulas, which is within the functional's error, so it is taken as level with them, which narrows the chemical potentials' range or fixes them.", "The following capture's numbers are only for information, and aren't settled, since its level may in truth be shallow. At a charge of 0 the defect can capture an electron from the conduction-band bottom, which frees 0.77 eV. The atoms then move, by 10.9 amu^½ Å in mass-weighted distance, and give 0.49 eV to phonons, so the emission peaks at 0.29 eV. Of that relaxation, 0.10 eV is the correction for the cell's size, mostly for the ions' polarisation beyond it. The motion and its forces are only those within the cell. By the forces that set off that motion, the phonons' mean energy is 24 meV, and so the Huang–Rhys factor is 20. That makes the band 0.26 eV wide at half its height in the cold, and 0.39 eV at 300 K. The two states' parabolas cross 0.04 eV up, which is the classical barrier to capture without light. Any error in HSE06's gap passes into these energies. This capture is at the level (0/−1), 0.76 eV above the valence-band top and 0.77 eV below the conduction-band bottom. That isn't among the levels above, since the state at a charge of 0 misses being stable by 0.36 eV where it comes nearest. In that state, with one unpaired electron and 32% of the atoms' spin on one Hg, it has 1 Si at 1.62 Å and 1 Hg at 2.77 Å, where S had 1 Si at 2.14 Å, 2 Ag at 2.54 Å and 1 Hg at 2.59 Å (of which 2 Ag are now 2.97 Å away), and lies 0.8 Å off the site, and one Hg atom has moved 0.9 Å off its site.", "F₂ is taken as no richer than at 1000 K and 1 bar, and all else is at 0 K. With the Fermi level less than 0.12 eV above the valence-band top its energy is below zero, so it would form until it had pushed the Fermi level back.", "The remaining notes are on the crystal's structure and ground state.", "The crystal lies 10 meV per atom above another structure of this formula, one built by analogy with a form of Cu₂HgSiS₄, in space group Pmn2_1."], "on_the_method": {"known_error": "Twenty donors' levels were 0.15 eV from measured ones on average, but the seven deeper than 0.1 eV were 0.4 off and the worst 1.4; formation energies were 0.5 eV off for Schottky and Frenkel pairs, nearly all in halides, and a like calculation of neutral oxygen vacancies was 0.8 eV off."}}, "run_times": {"this_property": ["Our DFT code, HSE06 single point with band energies (8 atoms, 75 k-points, bands at 3 k-points): 37 s on 16 vCPUs (AMD EPYC).", "Our DFT code, r²SCAN single point with band energies (8 atoms, 147 k-points, bands at 4 k-points): 7 s on 4 vCPUs (AMD EPYC).", "Our DFT code, r²SCAN DFPT Γ-point phonons, permittivity and Born charges with their ground state (8 atoms, 147 k-points, 8×8×8 k-mesh for the density and further k-points of its own for the field's response): 43 s on 16 vCPUs (AMD EPYC).", "Our DFT code, r²SCAN DFPT Γ-point phonons with their ground state (8 atoms, 600 k-points): 47 s on 16 vCPUs (AMD EPYC).", "pydefect, finite-size charge corrections, 14 runs: 2 to 4 s each on 4 vCPUs (AMD EPYC), summing to 40 s.", "Its runs, timed or not, include those on the perfect crystal, and any on an element, but not those behind its hull of competing phases."]}}